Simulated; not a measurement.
{"formula": "ZrIrPdZn", "space_group": "F-43m", "property": "optical response and colour of a metal", "method": {"name": "r²SCAN", "program": "dft", "known_error": "In our tests on 21 metals, its reflectance near 633 nm missed the measured one by 4 percentage points in the median, but by 19 to 28 in copper, TiN and AuAl₂, and in an earlier test by 38 in VN."}, "notes": ["The spectrum is that of independent particles, without local fields or spin–orbit coupling. The free electrons' damping isn't calculated, but taken as 0.1 eV. The transitions between bands are smeared by 0.1 eV, and their lifetimes, which would smooth peaks and dips, are left out.", "A reflectance is a flat surface's at normal incidence, and the colour is that of its mirror reflection in daylight. They and ε are means over polarisations. The film is free-standing and has that mean ε, and the sunlight is AM1.5G. The sphere is far smaller than the wavelength, and a value for a range is a mean over photon energy. The dip is the lowest clear local minimum from 390 to 750 nm, and its place is only rough.", "The lowest plasmon is taken as the first energy at which ε₁ rises through zero with an ε₂ under 2, or under 5 if that zero is sharp. The strongest peak of energy loss can lie far higher. Over 8 eV ε₁ often grazes zero, so the plasmon can be many eV wide, and another zero could have counted. Its energy hasn't been tested against measurement."], "structure": {"cell": {"a": 6.349}, "sites": [["Zr", "4a", 0, 0, 0], ["Ir", "4c", 0.25, 0.25, 0.25], ["Pd", "4d", 0.75, 0.75, 0.75], ["Zn", "4b", 0.5, 0.5, 0.5]], "relaxed_in": "r²SCAN", "starting_structure": "a calculated one from the Alexandria database"}, "values": {"unscreened_plasma_energy_of_free_electrons_eV": 5.34, "lowest_plasmon_eV": 13.47, "interband_onset_eV": null, "reflectance_percent": {"450 nm": 42, "550 nm": 41, "633 nm": 47, "650 nm": 49}, "permittivity_at_633_nm": {"ε1": -1.0, "ε2": 12}, "dip_in_reflectance": {"wavelength_nm": 480, "reflectance_percent": 38}, "interband_ε2": {"0.5 eV": 41, "0.75 eV": 55, "1 eV": 42, "1.25 eV": 22, "1.5 eV": 14, "2 eV": 12, "3 eV": 14, "5 eV": 15}, "plasmonic_quality_−ε1/ε2_at_633_nm": 0.08, "colour_CIELAB": {"L*": 71, "a*": 6, "b*": 1, "C*": 6}, "sunlight_absorbed_by_an_opaque_piece_percent": 42, "daylight_through_a_10_nm_film_percent": 37, "absorption_of_a_small_sphere_in_water_um2_per_um3": {"400 to 700 nm": 16, "700 to 1350 nm": 6.5}, "mean_interband_ε2_from_800_to_2500_nm": 35}, "ground_state": {"method": "r²SCAN", "program": "dft", "energy_above_hull_meV_per_atom": 81, "magnetic_order": "none"}, "notes_on_the_results": {"notes": ["The mean ε₁ first rises through zero at 2.05 eV, but with an ε₂ of 12 that is too damped to count as a plasmon. The lowest zero that is sharp, or has little loss, is the plasmon at 13.47 eV.", "Up to 8 eV, the mean ε₂ of the transitions between bands has local peaks of 56 at 0.8 eV, 19 at 3.4 eV and 15 at 4.9 eV. It is already over 1 at 0.3 eV, the lowest energy that is looked at, so no onset is given. A clear window, in which it stays under 1 just above the plasmon, is looked for only where the plasmon lies under 5 eV.", "Between 0.5 and 5 eV, a small sphere of it in water absorbs with its most prominent peak at 2.20 eV, where its cross-section for each volume is 17 μm² per μm³ and ε is 1.5 + 11i. By 5 eV that cross-section has risen further, to 36. The sphere's plasmon needs ε₁ near −3.5 and a small ε₂."]}, "run_times": {"this_property": ["r²SCAN single point with independent-particle optics (4 atoms, 1,024 k-points, 66 bands, k·p interpolation between the k-points): 46 s on 4 vCPUs (Intel Xeon)."]}}